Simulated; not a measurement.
{"formula": "Tl2IrF6", "space_group": "P-3m1", "property": "magnetic ordering temperature, exchange couplings and magnons", "method": {"name": "r²SCAN fit to collinear orders' energies, with a classical Monte Carlo", "program": "The DFT code and UppASD 6.0.2", "known_error": "On insulators in our tests, it came within a quarter of the measured ordering temperature for 8 of 17, and was mostly too high."}, "notes": ["These values belong to the calculated collinear order, which may well not be the real one, and another order would have others.", "The couplings are from the energies of collinear orders, with the relaxed crystal held. 12 runs were made, in cells of up to 36 atoms. The k-meshes have 32 to 75 points.", "The model leaves out anisotropy, which can hold a collinear order against a small gain.", "The Curie–Weiss temperature is much rougher than an ordering temperature, and can have the wrong sign where couplings compete.", "A coupling's neighbours are the number of such pairs that an atom of its first site has, on average.", "With the same couplings, quantum spins S would have mean-field and Curie–Weiss temperatures (S + 1)/S times as large as these classical ones.", "The values leave out spin–orbit coupling.", "The remaining notes are on the crystal's structure and ground state.", "With spin–orbit coupling a gap in r²SCAN is usually too narrow, so it needn't be nearer the real one than the gap without.", "The magnetic orders were compared without spin–orbit coupling, which is strong on Ir, and can change which is lowest.", "r²SCAN can choose the wrong magnetic order, or give one to a crystal that really has none."], "caution": "Some of these results are doubtful; see the notes after them.", "values": {"neel_temperature_K": null, "mean_field_temperature_K": 6.9, "curie_weiss_temperature_K": -6.1, "model_keeps_the_order": false, "magnon_bandwidth_meV": null, "mean_spins_with_what_they_induce_μB": {"Ir": 1.0}, "chief_couplings": [{"pair": "Ir–Ir", "distance_Å": 4.77, "neighbours": 2, "spins": "opposed", "J_meV": -0.87}, {"pair": "Ir–Ir", "distance_Å": 5.97, "neighbours": 6, "spins": "67% opposed", "J_meV": 0.01}, {"pair": "Ir–Ir", "distance_Å": 7.64, "neighbours": 12, "spins": "33% opposed", "J_meV": 0.01}]}, "structure": {"cell": {"a": 5.969, "c": 4.771}, "sites": [["Tl", "2d", "1/3", "2/3", 0.2916], ["Ir", "1a", 0, 0, 0], ["F", "6i", 0.1577, 0.8423, 0.7758]], "relaxed_in": "r²SCAN", "starting_structure": "a calculated one, made by putting other elements into a structure from the Materials Project or the Crystallography Open Database and relaxing it with the learned potential PET-OMat"}, "ground_state": {"method": "r²SCAN", "program": "dft", "energy_above_hull_meV_per_atom": 0, "magnetic_order": "antiferromagnetic"}, "notes_on_the_results": {"notes": ["They are fitted to E = −Σ J e·e over pairs of unit vectors, so a positive J favours parallel spins. There are 3 couplings, out to 7.6 Å, which take in those of longer bonds. The fit misses the energies by 0.00 meV per spin, where those energies span 1.8 meV per spin.", "All of one atom's couplings add up to: Ir +1.76 meV. In such a sum each counts as positive where it favours this order. In the model, parallel spins lie 1.7 meV per spin above this order, with the structure held.", "Cooled in UppASD, the model ends in a spiral or canted state, 0.01 meV per spin below this order. That gain is 0.7% of the cooled state's energy. In that state the Ir–Ir pairs at 7.64 Å that are opposed in this order have a mean cosine of +0.50, and the Ir–Ir pairs at 7.64 Å that are parallel in this order have a mean cosine of +0.50.", "In a classical Monte Carlo (UppASD) the cooled state orders at 1.2 K, against 6.9 K in mean field. Since that state isn't the collinear order that was calculated, only the mean-field figure, which is nearly the same for both, is given as a value. Its couplings of over a twentieth of the strongest join the spins only into chains. The Monte Carlo's figure then rests on what little holds the order together, and on the shape of the sample that was simulated, so it isn't given as a value. Whether and where the real crystal orders would also depend on quantum fluctuations and on the anisotropy, which is left out.", "The remaining notes are on the crystal's structure and ground state.", "Without a U, the gap in r²SCAN of a compound with moments on an open d shell can be several times too narrow.", "Spin–orbit coupling takes the ground state's largest spin moment from 0.52 to 0.28 μB."]}, "run_times": {"this_property": ["r²SCAN single point, 10 runs (spin-polarised): from 10 s (18 atoms, 64 k-points) to 90 s (36 atoms, 45 k-points) on 16 vCPUs, summing to 5.4 min.", "r²SCAN single point, 2 runs (18 atoms, 75 k-points, spin-polarised): 19 to 40 s each on 4 vCPUs (Intel Xeon).", "UppASD, classical Heisenberg Monte Carlo temperature scan with the model's ground state (2 spins and 20 couplings per cell, supercells of some thousands of spins): 25 s on 16 vCPUs (AMD EPYC).", "Together these used 97 vCPU-minutes."]}}